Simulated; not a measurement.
{"formula": "BaTiSiO5", "space_group": "C2/c", "property": "electric field gradients and quadrupole couplings", "method": {"name": "r²SCAN", "program": "dft", "known_error": "In our tests on 74 crystals, 83 quadrupole couplings of various elements lay typically 10% from the measured ones, and within 25% four times in five, though small ones can be far off."}, "notes": ["The gradients are for atoms at rest. Vzz is the tensor's principal value of largest size. A coupling is the size of eQVzz/h, for the isotope's tabulated quadrupole moment Q (Stone, IAEA, INDC(NDS)-0833, 2021). A site's number counts its element's sites in the structure's order.", "The remaining notes are on the crystal's structure and ground state.", "The gap in r²SCAN is typically 20 to 30% too narrow, by our tests."], "caution": "Some of these results are doubtful; see the notes after them.", "values": {"sites": {"Ba": {"Vzz_1e21_V_per_m2": 16.1, "asymmetry": 0.51, "isotope": "137Ba", "quadrupole_coupling_size_MHz": 92.2, "highest_NQR_line_MHz": 48.1}, "Ti": {"Vzz_1e21_V_per_m2": -11.1, "asymmetry": 0.62, "Vzz_axis": "towards a neighbouring O", "isotope": "49Ti", "quadrupole_coupling_size_MHz": 66.1, "highest_NQR_line_MHz": 13.6}, "Si": {"Vzz_1e21_V_per_m2": -0.7, "asymmetry": 0.5}, "O1": {"Vzz_1e21_V_per_m2": 0.95, "asymmetry": 0.89, "isotope": "17O", "quadrupole_coupling_size_MHz": 0.587, "highest_NQR_line_MHz": 0.158}, "O2": {"Vzz_1e21_V_per_m2": 6.25, "asymmetry": 0.18, "isotope": "17O", "quadrupole_coupling_size_MHz": 3.87, "highest_NQR_line_MHz": 1.15}, "O3": {"Vzz_1e21_V_per_m2": 6.94, "asymmetry": 0.12, "isotope": "17O", "quadrupole_coupling_size_MHz": 4.29, "highest_NQR_line_MHz": 1.28}}}, "structure": {"cell": {"a": 6.875, "b": 9.165, "c": 7.211, "beta": 113.52}, "sites": [["Ba", "4e", 0, 0.3342, 0.25], ["Ti", "4a", 0, 0, 0], ["Si", "4e", 0, 0.692, 0.25], ["O", "4e", 0, 0.0535, 0.25], ["O", "8f", 0.0837, 0.2029, 0.6112], ["O", "8f", 0.1923, 0.4154, 0.8966]], "relaxed_in": "r²SCAN", "starting_structure": "a calculated one from the Alexandria database"}, "ground_state": {"method": "r²SCAN", "program": "dft", "energy_above_hull_meV_per_atom": 70, "magnetic_order": "none"}, "notes_on_the_results": {"notes": ["Where the asymmetry is near 1, Vzz's sign and axis say little."]}, "run_times": {"this_property": ["r²SCAN single point with electric field gradients (16 atoms, 192 k-points): 7 s on 16 vCPUs (AMD EPYC)."]}}